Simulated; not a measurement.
{"series": "exchange with a surface group, as the crystal changes (reaction: SnCl₄(g) + H* → SnCl₃* + HCl(g); face: (001)-2×1; cover of the other sites: H)", "what_changes": "the crystal", "about": "These values are gathered from the members' own records, and the series may have further members that aren't given here. A pair of members is compared in the methods that have both. The methods disagree on it if two put it in opposite orders, each by more than any stated margin, and it's otherwise too close to tell if one is within that margin. Signs are counted likewise. A percentage is null where the mean size is within the margin. Agreement between methods doesn't show that they're right.", "quantities": [{"quantity": "the adsorption energy, in eV", "methods_and_checks": ["Plane-wave PAW DFT on slabs in the DFT code, with no zero-point terms. A learned potential proposed the structures, r²SCAN+rVV10 converged them, and any other method is a single point on those. This sort of step hasn't been checked against measurements. Where 17 of our saddles' energies from the gas were set against experiments, mostly for small molecules on silicon and metals, r²SCAN+rVV10 was off by 0.38 eV on average (70% of their mean size), and too low in 16. On the same structures the error was 0.30 eV (55%) in rev-vdW-DF2, 0.28 eV (51%) in RPBE. RPBE has no dispersion term, so can put a state that dispersion binds, as it does a large adsorbed molecule, far too high. The methods' agreement is therefore also counted without it."], "members": [{"member": "Ge, at a surface Ge atom", "r²SCAN+rVV10": -0.45, "HSE06-D3(BJ)": -0.64, "rev-vdW-DF2": -0.38, "RPBE": 0.47}, {"member": "Si, at a surface Si atom", "note": "Its own record lists a doubt.", "r²SCAN+rVV10": -0.38, "HSE06-D3(BJ)": -0.56, "rev-vdW-DF2": -0.36, "RPBE": 0.39, "ωB97M-V": -0.49}], "agreement": {"margin": 0.03, "all methods but RPBE": {"on_each_member's_sign": {"agree": 2, "disagree": 0}, "on_each_pair's_order": {"agree": 0, "disagree": 0, "too_close_to_tell": 1}}, "all methods": {"on_each_member's_sign": {"agree": 0, "disagree": 2}, "on_each_pair's_order": {"agree": 0, "disagree": 1}}, "HSE06-D3(BJ) against r²SCAN+rVV10": {"on_each_member's_sign": {"agree": 2, "disagree": 0}, "on_each_pair's_order": {"agree": 1, "disagree": 0}, "mean_difference": -0.185, "mean_absolute_difference_as_percent_of_the_mean_size": 44.6, "mean_absolute_difference_in_changes_between_members_as_percent_of_their_mean_size": 14.3}, "rev-vdW-DF2 against r²SCAN+rVV10": {"on_each_member's_sign": {"agree": 2, "disagree": 0}, "on_each_pair's_order": {"agree": 0, "disagree": 0, "too_close_to_tell": 1}, "mean_difference": 0.045, "mean_absolute_difference_as_percent_of_the_mean_size": 10.8, "mean_absolute_difference_in_changes_between_members_as_percent_of_their_mean_size": 71.4}, "RPBE against r²SCAN+rVV10": {"on_each_member's_sign": {"agree": 0, "disagree": 2}, "on_each_pair's_order": {"agree": 0, "disagree": 1}, "mean_difference": 0.845, "mean_absolute_difference_as_percent_of_the_mean_size": 203.6, "mean_absolute_difference_in_changes_between_members_as_percent_of_their_mean_size": 214.3}}}, {"quantity": "the reaction energy, in eV", "methods_and_checks": ["Plane-wave PAW DFT on slabs in the DFT code, with no zero-point terms. A learned potential proposed the structures, r²SCAN+rVV10 converged them, and any other method is a single point on those. This sort of step hasn't been checked against measurements. Where 17 of our saddles' energies from the gas were set against experiments, mostly for small molecules on silicon and metals, r²SCAN+rVV10 was off by 0.38 eV on average (70% of their mean size), and too low in 16. On the same structures the error was 0.30 eV (55%) in rev-vdW-DF2, 0.28 eV (51%) in RPBE. RPBE has no dispersion term, so can put a state that dispersion binds, as it does a large adsorbed molecule, far too high. The methods' agreement is therefore also counted without it."], "members": [{"member": "Ge, at a surface Ge atom", "r²SCAN+rVV10": -0.56, "HSE06-D3(BJ)": -0.86, "rev-vdW-DF2": -0.65, "RPBE": -0.06, "ωB97M-V": -0.61}, {"member": "Si, at a surface Si atom", "note": "Its own record lists a doubt.", "r²SCAN+rVV10": -0.31, "HSE06-D3(BJ)": -0.63, "rev-vdW-DF2": -0.41, "RPBE": 0.2, "ωB97M-V": -0.39}], "agreement": {"margin": 0.03, "all methods but RPBE": {"on_each_member's_sign": {"agree": 2, "disagree": 0}, "on_each_pair's_order": {"agree": 1, "disagree": 0}}, "all methods": {"on_each_member's_sign": {"agree": 1, "disagree": 1}, "on_each_pair's_order": {"agree": 1, "disagree": 0}}, "HSE06-D3(BJ) against r²SCAN+rVV10": {"on_each_member's_sign": {"agree": 2, "disagree": 0}, "on_each_pair's_order": {"agree": 1, "disagree": 0}, "mean_difference": -0.31, "mean_absolute_difference_as_percent_of_the_mean_size": 71.3, "mean_absolute_difference_in_changes_between_members_as_percent_of_their_mean_size": 8.0}, "rev-vdW-DF2 against r²SCAN+rVV10": {"on_each_member's_sign": {"agree": 2, "disagree": 0}, "on_each_pair's_order": {"agree": 1, "disagree": 0}, "mean_difference": -0.095, "mean_absolute_difference_as_percent_of_the_mean_size": 21.8, "mean_absolute_difference_in_changes_between_members_as_percent_of_their_mean_size": 4.0}, "ωB97M-V against r²SCAN+rVV10": {"on_each_member's_sign": {"agree": 2, "disagree": 0}, "on_each_pair's_order": {"agree": 1, "disagree": 0}, "mean_difference": -0.065, "mean_absolute_difference_as_percent_of_the_mean_size": 14.9, "mean_absolute_difference_in_changes_between_members_as_percent_of_their_mean_size": 12.0}, "RPBE against r²SCAN+rVV10": {"on_each_member's_sign": {"agree": 1, "disagree": 1}, "on_each_pair's_order": {"agree": 1, "disagree": 0}, "mean_difference": 0.505, "mean_absolute_difference_as_percent_of_the_mean_size": 116.1, "mean_absolute_difference_in_changes_between_members_as_percent_of_their_mean_size": 4.0}}}]}